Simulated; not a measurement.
{"formula": "FrTl3Cl4", "space_group": "Cmmm", "property": "effective masses", "method": {"name": "r²SCAN+rVV10 without spin–orbit coupling or phonons, as the bare bands' conductivity masses, averaged over each edge's carriers at 300 K", "program": "The DFT code and BoltzTraP2 26.3.1", "known_error": "Without spin–orbit coupling, masses in compounds of Tl, Pb, Bi, Po or At can be far off, and in our tests on two lead chalcogenides were about four times the measured ones or more."}, "notes": ["A carrier's mass is the harmonic mean over directions.", "The distance to the next band is the least at one k-point, among the states within 0.1 eV of the edge.", "Spin–orbit coupling on its heavy atoms can change the masses markedly.", "Coordinates of k are in the reciprocal axes of the conventional cell.", "The remaining notes are on the crystal's structure and ground state.", "Nearly all the compounds of Fr from which the hull is built are copies of like elements' compounds, so a missing competing phase is likelier than usual.", "Without spin–orbit coupling, the gap in r²SCAN+rVV10 of a halide of Tl or Pb is typically about 10% too narrow.", "With spin–orbit coupling a gap in r²SCAN+rVV10 is usually too narrow, so it needn't be nearer the real one than the gap without."], "structure": {"cell": {"a": 9.257, "b": 13.084, "c": 4.625}, "sites": [["Fr", "2a", 0, 0, 0], ["Tl", "2b", 0.5, 0, 0], ["Tl", "4f", 0.25, 0.25, 0.5], ["Cl", "4h", 0.2694, 0, 0.5], ["Cl", "4i", 0, 0.259, 0]], "relaxed_in": "r²SCAN+rVV10", "starting_structure": "a guess, made by putting other elements into another crystal's structure, with its cell estimated from like compounds, by learned potentials and a fit to DFT's volumes"}, "values": {"electron_mass_mₑ": 0.49, "electron_masses_by_direction_mₑ": {"along c": 0.34, "along a": 0.37, "along b": 2.2}, "electron_density_of_states_mass_mₑ": 0.85, "effective_density_of_conduction_states_at_300_K_per_cm3": 2e+19, "conduction_bottom_at": "zone-boundary point k = (0, 1, 0.5)", "distance_to_the_next_conduction_band_eV": 0.43, "hole_mass_mₑ": 1.4, "hole_masses_by_direction_mₑ": {"along a": 1.2, "along c": 1.2, "along b": 1.8}, "hole_density_of_states_mass_mₑ": 2.0, "effective_density_of_valence_states_at_300_K_per_cm3": 7e+19, "valence_top_at": "zone-boundary point k = (0.5, 0.5, 0.5)", "distance_to_the_next_valence_band_eV": 0.26}, "ground_state": {"method": "r²SCAN+rVV10", "program": "dft", "energy_above_hull_meV_per_atom": 60, "magnetic_order": "none"}, "run_times": {"this_property": ["r²SCAN+rVV10 single point with band energies, 2 runs (8 atoms, 32 k-points): 29 s (bands at 45 k-points) and 32 s (bands at 46 k-points) on 4 vCPUs (Intel Xeon).", "r²SCAN+rVV10 single point with band energies, 4 runs (8 atoms, 32 k-points): from 19 s (bands at 252 k-points) to 27 s (bands at 272 k-points) on 16 vCPUs, summing to 90 s.", "BoltzTraP2, band interpolation and Boltzmann transport (8 atoms, 3 bands, 579 irreducible k-points): 21 s on 4 vCPUs (Intel Xeon).", "Together these used 29 vCPU-minutes."]}}